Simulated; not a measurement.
{"formula": "BaSn2F6", "space_group": "C2/c", "property": "spin–orbit splittings at the band edges", "method": {"name": "r²SCAN with spin–orbit coupling", "program": "dft", "known_error": "In our tests on 11 semiconductors with no atom heavier than tellurium, r²SCAN's split-off energies were typically 5% under the measured ones (in Carrier and Wei, arXiv:cond-mat/0403409), while its gaps are usually too narrow, and its spin splittings have had only one test against measurement (Sakano et al., arXiv:1205.3005)."}, "notes": ["The bands, and so the gap, were made self-consistent with spin–orbit coupling, with no atom moved.", "The crystal has an inversion, which with time reversal keeps every level twofold, so no band's spins are split.", "Coordinates of k are in the reciprocal axes of the conventional cell.", "The remaining notes are on the crystal's structure and ground state.", "The gap of a halide in r²SCAN is typically 25 to 35% too narrow, by our tests."], "structure": {"cell": {"a": 11.934, "b": 8.185, "c": 8.412, "beta": 126.37}, "sites": [["Ba", "4e", 0, 0.1396, 0.25], ["Sn", "8f", 0.1615, 0.4064, 0.7434], ["F", "8f", 0.0866, 0.3648, 0.1184], ["F", "8f", 0.14, 0.0066, 0.6082], ["F", "8f", 0.1941, 0.3821, 0.5268]], "relaxed_in": "r²SCAN", "starting_structure": "a calculated one from the Alexandria database"}, "values": {"r²SCAN_gap_without_the_coupling_eV": 4.26, "r²SCAN_gap_with_the_coupling_eV": 4.24, "valence_top_at": "near k = (0, 0.11, 0.01)", "conduction_bottom_at": "near k = (0.04, 0.63, 0.25)", "valence_spin_splitting_meV": 0, "valence_spin_splitting_coefficient_α_eV_Å": 0, "conduction_spin_splitting_meV": 0, "conduction_spin_splitting_coefficient_α_eV_Å": 0}, "ground_state": {"method": "r²SCAN", "program": "dft", "energy_above_hull_meV_per_atom": 0, "magnetic_order": "none"}, "notes_on_the_results": {"notes": ["Without the coupling, neither edge is a threefold level that lies clear of the other bands, so no split-off energy is given."]}, "run_times": {"this_property": ["r²SCAN+SOC single point with band energies (18 atoms, 36 k-points, with a search for the band edges over many further k-points): 22 s on 16 vCPUs (AMD EPYC)."]}}